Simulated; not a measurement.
{"formula": "K2Np(PO4)2", "space_group": "P-3", "property": "refractive index and optical absorption", "method": {"name": "r²SCAN by independent particles, moved to HSE06's gap, without excitons, local fields, phonons or spin–orbit coupling", "program": "dft", "known_error": "We have no test on magnets, and in our tests on 54 other crystals with direct gaps over 1.2 eV, it missed the refractive index measured below the gap by 3% on average."}, "notes": ["Spin–orbit coupling, which is left out, splits a partly filled f shell, and may change the gap and this spectrum markedly.", "The onsets share the error of HSE06's gap. We have no test on such magnets, and in our tests on four magnetic dioxides of actinides HSE06 missed the measured gap by 0.3 eV on average.", "The remaining notes are on the crystal's structure and ground state.", "A partly filled 5f shell has several states in r²SCAN, and a calculation can end in one that is up to 0.1 eV per atom above the lowest, with another gap and another ranking of the magnetic orders.", "The ground state's moments on neptunium are the spins alone, without the orbital moments that spin–orbit coupling brings. The real moments on neptunium, and their order, may be quite different, or they may vanish.", "r²SCAN puts the filled 5f levels of neptunium too high and the empty ones too low, so the real gap may be much wider than r²SCAN's, as it was by 1.5 to 2 eV in our tests of three dioxides.", "With spin–orbit coupling a gap in r²SCAN is usually too narrow, so it needn't be nearer the real one than the gap without.", "r²SCAN can choose the wrong magnetic order, or give one to a crystal that really has none."], "caution": "Some of these results are doubtful; see the notes after them.", "values": {"refractive_index_at_long_wavelengths": 1.59, "electronic_permittivity": 2.52, "refractive_index_at_589_nm": 1.6, "refractive_index_at_589_nm_by_polarisation": {"across c": 1.6, "along c": 1.61}, "birefringence_at_long_wavelengths": 0.009, "birefringence_at_589_nm": 0.009, "abbe_number": 53, "onset_of_direct_absorption_at_1_per_μm_eV": 4.25, "onset_above_band_gap_eV": 0.2, "onset_of_direct_absorption_at_10_per_μm_eV": 5.69, "direct_absorption_at_589_nm_per_μm": 0, "efficiency_of_an_ideal_solar_cell_0.5_μm_thick_by_direct_absorption_percent": 0.0}, "structure": {"cell": {"a": 5.198, "c": 9.375}, "sites": [["K", "2d", "1/3", "2/3", 0.3562], ["Np", "1a", 0, 0, 0], ["P", "2d", "1/3", "2/3", 0.7973], ["O", "2d", "1/3", "2/3", 0.6361], ["O", "6g", 0.0689, 0.374, 0.8554]], "relaxed_in": "r²SCAN", "starting_structure": "a guess, made by putting other elements into another crystal's structure, and relaxing or resizing it with learned potentials"}, "ground_state": {"method": "r²SCAN", "program": "dft", "energy_above_hull_meV_per_atom": 0, "magnetic_order": "antiferromagnetic", "kind_of_order_is_decided_in_this_method": false}, "notes_on_the_results": {"notes": ["Every transition is moved up by 2.07 eV, which makes the least direct gap 4.06 eV, as in HSE06. That is also its band gap, to within 0.02 eV.", "The transition across r²SCAN's least direct gap is forbidden or nearly so: its Kane energy 2|p|²/m is under 0.01 eV. No transition at that point up to 3.0 eV higher has a mean Kane energy of 1 eV.", "Some polarisation reaches 1 per μm at 4.19 eV, but from 4.44 to 5.15 eV none does, and only at 5.58 eV do they all. By axis, it is first reached at 4.22 eV across c and 5.57 eV along c. In between, the strongest absorption falls back to 0.00 per μm, at 4.68 eV.", "Up to 11 eV, the mean ε₂, smoothed by 0.1 eV, has peaks of 0.92 at 5.8 eV, 0.89 at 6.4 eV, 1.3 at 7.4 eV and 1.6 at 7.9 eV.", "The shift exceeds the gap that it corrects, so the strength of the absorption near the edge is uncertain. Where that absorption is strong, the index is uncertain too, even at long wavelengths. In a magnet one shift for all transitions is crude, and those within an ion's own shell, which colour many such crystals, are missing. With Np, spin–orbit coupling could lower the edge by anything from almost nothing to about 1.2 eV, and no value from this spectrum is corrected for that. If p, d or f levels of Np form a band edge, spin–orbit coupling mixes them, which can brighten a weak or forbidden transition, though not one that parity forbids, and can shrink the spread between polarisations. r²SCAN misplaces the f levels of Np, so the transitions from or to them are unreliable.", "The order of its spins splits polarisations that the given structure makes alike, so the spread of the onsets is unsure, and the birefringence may owe something to that order.", "A weaker band lies below the main absorption, and the onset at 1 per μm may be either's.", "The remaining notes are on the crystal's structure and ground state.", "The magnetic order is undecided, since the states that were compared may fill their orbitals differently."]}, "run_times": {"this_property": ["HSE06 single point with band energies, 2 runs (26 atoms, 16 k-points, bands at 4 k-points, spin-polarised): 9.9 to 12 min each on 16 vCPUs (Intel Xeon).", "PBEsol+U single point, 2 runs (26 atoms, 8 k-points, spin-polarised): 14 s to 3.4 min each on 4 vCPUs (Intel Xeon).", "PBEsol+U search for the lowest filling of the orbitals (26 atoms, 8 k-points, spin-polarised, light settings): 3.1 min on 4 vCPUs (Intel Xeon).", "r²SCAN single point with independent-particle optics, 2 runs (26 atoms, 80 k-points, spin-polarised): 3.1 min (1 k-point for the optics, 64 empty bands) and 72 min (113 empty bands, k·p interpolation between the k-points) on 16 vCPUs.", "Together these used 26 vCPU-hours."]}}